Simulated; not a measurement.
{"formula": "CdBiSb", "space_group": "P-1", "property": "band gap", "method": {"name": "HSE06, without phonons or spin–orbit coupling, but for the values that name the coupling", "program": "dft", "known_error": "In our tests HSE06 closed several narrow gaps, of up to 0.3 eV, and an optical one of 0.75 eV. A zero can also be false where the real crystal has a lower symmetry."}, "structure": {"cell": {"a": 4.649, "b": 6.075, "c": 6.693, "alpha": 84.67, "beta": 71.41, "gamma": 83.23}, "sites": [["Cd", "2i", 0.0987, 0.2524, 0.4218], ["Bi", "2i", 0.4938, 0.7162, 0.243], ["Sb", "2i", 0.2974, 0.7923, 0.8542]], "relaxed_in": "r²SCAN+rVV10", "starting_structure": "a calculated one from the Alexandria database"}, "values": {"band_gap_eV": 0.0, "band_gap_with_spin_orbit_eV": 0.0}, "ground_state": {"method": "r²SCAN+rVV10", "program": "dft", "energy_above_hull_meV_per_atom": 118, "band_gap_eV": 0.0, "band_gap_with_spin_orbit_eV": 0.0, "magnetic_order": "none"}, "notes_on_the_results": {"notes": ["When HSE06 is made self-consistent with spin–orbit coupling, there is still no gap."]}, "run_times": {"this_property": ["HSE06 single point with band energies (6 atoms, 96 k-points, bands at 10 k-points): 48 s on 16 vCPUs (Intel Xeon).", "r²SCAN+SOC single point with band energies (6 atoms, 168 k-points, with a search for the band edges over many further k-points): 29 s on 16 vCPUs (AMD EPYC).", "HSE06+SOC single point with band energies (6 atoms, 96 k-points, bands at 5 k-points): 3.2 min on 16 vCPUs (AMD EPYC).", "r²SCAN single point (6 atoms, 60 k-points): 16 s on 4 vCPUs (Intel Xeon).", "r²SCAN single point (6 atoms, 540 k-points): 14 s on 16 vCPUs (AMD EPYC).", "r²SCAN single point with band energies (6 atoms, 270 k-points, bands at 664 k-points): 29 s on 16 vCPUs (Intel Xeon).", "Together these used 85 vCPU-minutes."]}}